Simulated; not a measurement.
{"formula": "CdGeN2", "space_group": "Pna2_1", "property": "point defect", "of": {"defect": "N vacancy", "site": ["N", "4a", 0.1143, 0.1576, 0.4151]}, "method": {"name": "DD-RSH-CAM supercell at one k-point, with the atoms held where r²SCAN left them after a search in PBEsol, and corrected for its size", "program": "VASP 6.6.1, with our DFT code for the band gap and the permittivities, and pydefect 0.10.1 for the correction", "known_error": "Seven anion vacancies' levels were 0.2 eV from measured ones on average."}, "notes": ["VASP then ran DD-RSH-CAM on four of the defect's structures and on the perfect cell, with the atoms held. Those are the states that were stable in r²SCAN or might become so, and the hybrid hasn't tested any other charge. The valence-band top is the perfect cell's highest level, moved by r²SCAN's step from its k-point to the true top, and the gap of 2.5 eV is DD-RSH-CAM's by our DFT code. DD-RSH-CAM's share of exact exchange falls from 100% at short range to 16% at long range, which is the inverse of the crystal's electronic permittivity, and is half way between at 0.3 Å.", "A shallow level's depth isn't the hybrid's own, since the model takes its mass and permittivity from the study in r²SCAN.", "The remaining notes are on the crystal's structure and ground state.", "The gap in r²SCAN is typically 20 to 30% too narrow, by our tests."], "caution": "Some of these results are doubtful; see the notes after them.", "values": {"host_band_gap_eV": 2.53, "stable_charges": [3, 1, 0], "transition_levels": [{"charges": "+3/+1", "above_valence_band_eV": 1.04, "below_conduction_band_eV": 1.49}, {"charges": "+1/0", "above_valence_band_eV": 2.51, "below_conduction_band_eV": 0.02, "kind": "shallow donor"}]}, "structure": {"cell": {"a": 5.613, "b": 6.891, "c": 5.425}, "sites": [["Cd", "4a", 0.0789, 0.1236, 0], ["Ge", "4a", 0.0662, 0.6254, 0.0033], ["N", "4a", 0.0475, 0.5928, 0.3435], ["N", "4a", 0.1143, 0.1576, 0.4151]], "relaxed_in": "r²SCAN", "starting_structure": "a calculated one from the Materials Project"}, "ground_state": {"method": "r²SCAN", "program": "our DFT code", "energy_above_hull_meV_per_atom": 0, "magnetic_order": "none"}, "notes_on_the_results": {"notes": ["Charges from +3 to −1 were calculated, in a supercell of 64 atoms whose images lie 10.4 Å apart. There, at one mean-value k-point, away from Γ, VASP relaxed 15 defect structures with PBEsol, and then, with r²SCAN, the best at each charge that the defect held. A relaxation stops, often at its first step in the second functional, once it is predicted to gain under 4 meV more in the first or 8 meV in the second, and that gain is counted. One that runs out of steps may have up to 50 meV left. The size correction (after Kumagai and Oba) uses a static permittivity of 10.8 to 11.9 by axis. Of two sites it is on the one that is lowest at a charge of +3, by 0.25 eV in PBEsol. Its other charges were started only there, and on another site its levels may differ.", "As the Fermi level rises through the gap, the defect's charge goes from +3 to +1, then 0. (+3/+1) lies 1.04 eV above the valence-band top and 1.49 eV below the conduction-band bottom. It takes more than one electron at once (negative U), and there the charge +2 lies 0.13 eV higher. (+1/0) is shallow: no deeper state of its electron was found, and a hydrogen-like model with a calculated band mass of 0.17 free-electron masses binds it by roughly 0.018 eV. No negative state was found to be stable in the gap.", "Counting from the valence-band top, the study from r²SCAN's energies, in HSE06's gap of 2.3 eV, has (+3/+1) at 0.58 eV; (+1/0) shallow, about 0.018 eV from the conduction-band bottom by a hydrogen-like model. That puts (+3/+1) 1.68 eV below HSE06's conduction-band bottom.", "At a charge of +3, its 2 nearest Ge (at first 1.87 Å away) move about 0.45 Å outwards, and its 2 nearest Cd (at first 2.27 Å away) move about 0.3 Å outwards. At a charge of +1, its 2 nearest Ge (at first 1.87 Å away) move by under 0.05 Å on average, and its 2 nearest Cd (at first 2.27 Å away) move about 0.05 Å inwards.", "At a charge of +2, DD-RSH-CAM leaves a force of 1.0 eV/Å, net of any in the perfect cell, on an atom of a localised state that misses being stable by 0.13 eV, so that state might gain up to some tenths of an eV by relaxing.", "No search was made for a distortion that traps its electron on the host's atoms, and one so light is taken to stay free."]}, "run_times": {"this_property": ["Our DFT code, r²SCAN DFPT permittivity and Born charges with their ground state (16 atoms, 120 k-points, further k-points of its own for the field's response): 84 s on 16 vCPUs (AMD EPYC).", "Our DFT code, RPA@r²SCAN dielectric matrix at one q-point with its ground state (16 atoms, 2 k-points, 875 empty bands, 150 eV screening cutoff): 15 s on 16 vCPUs (Intel Xeon).", "Our DFT code, DD-RSH-CAM single point (16 atoms, 90 k-points): 1.7 min on 16 vCPUs (Intel Xeon).", "Our DFT code, DD-RSH-CAM's screened stand-in single point with band energies (16 atoms, 90 k-points, bands at 1 k-point): 2.6 min on 16 vCPUs (AMD EPYC).", "Our DFT code, r²SCAN single point (16 atoms, 48 k-points): 8 s on 4 vCPUs (Intel Xeon 6975P-C).", "Our DFT code, HSE06 single point with band energies (16 atoms, 90 k-points, bands at 1 k-point): 1.9 min on 16 vCPUs (AMD EPYC).", "Our DFT code, r²SCAN single point with band energies (16 atoms, 108 k-points, bands at 4 k-points): 14 s on 4 vCPUs (AMD EPYC 9R45).", "Our DFT code, r²SCAN DFPT Γ-point phonons, permittivity and Born charges with their ground state (16 atoms, 120 k-points, further k-points of its own for the field's response): 9 s on one H100 GPU.", "pydefect, finite-size charge corrections, 19 runs: 1 to 3 s each on 4 vCPUs, summing to 39 s.", "Its runs, timed or not, include those on the perfect crystal, and the semilocal search for the defect's structures."]}}